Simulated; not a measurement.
{"formula": "AgGeSbO5", "space_group": "C2/c", "property": "point defect", "of": {"defect": "Sb on Ge's site"}, "method": {"name": "HSE06 supercell at one k-point, with the atoms held where r²SCAN left them after a search in PBEsol, and corrected for its size", "program": "VASP 6.6.1, with our DFT code for the band gap and the permittivities, and pydefect 0.10.1 for the correction"}, "notes": ["Charges from +1 to −1 were calculated, in a supercell of 80 atoms whose images lie 10.3 Å apart. There, at one mean-value k-point, away from Γ, VASP relaxed eleven defect structures with PBEsol, and then, with r²SCAN, the best at each charge that the defect held. A relaxation stops, often at its first step in the second functional, once it is predicted to gain under 4 meV more in the first or 8 meV in the second, and that gain is counted. One that runs out of steps may have up to 50 meV left. The size correction (after Kumagai and Oba) uses a static permittivity of 9.2 to 12.0 by axis.", "Only the nearest neighbours are listed, so longer bonds may be left out.", "The remaining notes are on the crystal's structure and ground state.", "r²SCAN puts Cu's and Ag's filled d levels too high, so such a compound's gap is typically 0.8 to 1.5 eV too narrow, and can close."], "caution": "Some of these results are doubtful; see the notes after them.", "structure": {"cell": {"a": 6.84, "b": 8.999, "c": 7.301, "beta": 115.1}, "sites": [["Ag", "4e", 0, 0.3361, 0.25], ["Ge", "4e", 0, 0.6876, 0.25], ["Sb", "4a", 0, 0, 0], ["O", "4e", 0, 0.0754, 0.25], ["O", "8f", 0.1061, 0.2003, 0.6164], ["O", "8f", 0.1964, 0.4319, 0.9195]], "relaxed_in": "r²SCAN", "starting_structure": "a calculated one from the Alexandria database"}, "values": {"host_band_gap_eV": 2.1, "stable_charges": null, "transition_levels": [{"charges": "+1/-1", "above_valence_band_eV": null, "below_conduction_band_eV": null}]}, "ground_state": {"method": "r²SCAN", "program": "our DFT code", "energy_above_hull_meV_per_atom": 17, "magnetic_order": "none"}, "notes_on_the_results": {"notes": ["VASP then ran HSE06 on three of the defect's structures and on the perfect cell, with the atoms held. Those are the states that were stable in r²SCAN or might become so, and the hybrid hasn't tested any other charge. The valence-band top is the perfect cell's highest level, moved by r²SCAN's step from its k-point to the true top, and the gap of 2.1 eV is HSE06's by our DFT code. These values leave out spin–orbit coupling, which narrows the ground state's gap by 0.05 eV.", "As the Fermi level rises through the gap, the defect's charge seems to go from +1 to −1. (+1/−1) isn't settled: at a charge of 0, not every starting structure settled in the search for a distortion that traps its electron. Whatever that state's energy, the charges +1 and −1 cross 2.03 eV above the valence-band top and 0.08 eV below the conduction-band bottom, so the donor level is at least that deep. The charge of −1 may not be stable at all, since the state at a charge of 0 may lie lower.", "Counting from the valence-band top, the study from r²SCAN's energies, in the same gap, has (+1/−1) unsettled at 1.95 eV.", "At a charge of +1, it has 4 O at 1.90 Å, where Ge had 4 O at 1.76 Å. At a charge of −1, it has 4 O at 1.99 to 2.07 Å, where Ge had 4 O at 1.76 Å, and lies 0.6 Å off the site, and one O atom has moved 0.8 Å away from the defect's site.", "Not every starting structure settled in the search for a distortion that traps an electron at a charge of +1, so a lower state at a charge of 0 may have been missed.", "These further numbers aren't settled. By HSE06's own states, at +1, 0 and −1, (+1/0) lies 0.06 eV inside the conduction band. The energy of so spread an electron depends on the cell. At its one k-point, the perfect crystal's lowest empty level lies 0.61 eV above the conduction-band bottom, and the electron gains up to 0.13 eV by exchange with itself."], "on_the_method": {"known_error": "This sort of defect wasn't checked systematically, but donors' levels deeper than 0.1 eV were 0.3 eV from measured ones on average, and anion vacancies' 0.5 eV."}}, "run_times": {"this_property": ["Our DFT code, r²SCAN single point (16 atoms, 48 k-points): 9 s on 4 vCPUs (Intel Xeon).", "Our DFT code, HSE06 single point with band energies (16 atoms, 84 k-points, bands at 2 k-points): 87 s on 16 vCPUs (AMD EPYC).", "Our DFT code, r²SCAN single point with band energies (16 atoms, 100 k-points, bands at 4 k-points): 13 s on 4 vCPUs (Intel Xeon).", "Our DFT code, r²SCAN DFPT Γ-point phonons, permittivity and Born charges with their ground state (16 atoms, 120 k-points, further k-points of its own for the field's response): 1.9 min on 16 vCPUs (AMD EPYC).", "pydefect, finite-size charge corrections, 11 runs: 2 to 4 s each on 4 vCPUs (AMD EPYC), summing to 28 s.", "Its runs, timed or not, include those on the perfect crystal, and the semilocal search for the defect's structures."]}}